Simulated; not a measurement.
{"formula": "Er3GaS6", "space_group": "Cmc2_1", "property": "effective masses", "method": {"name": "r²SCAN without spin–orbit coupling or phonons, as the bare bands' conductivity masses, averaged over each edge's carriers at 300 K", "program": "Our DFT code and BoltzTraP2 26.3.1", "known_error": "We have no test with 4f electrons in the core, and in our tests against HSE06 with spin–orbit coupling, r²SCAN's mean masses were 8% off for the electrons of 12 semiconductors and 13% off for the holes of nine, which were mostly too light."}, "notes": ["A carrier's mass is the harmonic mean over directions.", "The distance to the next band is the least at one k-point, among the states within 0.1 eV of the edge.", "Real 4f levels, which are left out, can lie within the gap, and then take the place of a band edge.", "Coordinates of k are in the reciprocal axes of the conventional cell.", "The remaining notes are on the crystal's structure and ground state.", "Er is calculated as trivalent, with its 4f electrons held in the core, so their moment and levels are left out. Its PAW file is pslibrary's, regenerated with an added f projector that was set by agreement with VASP.", "The gap in r²SCAN is usually too narrow, but the 4f levels that are left out, above all Pr's and Tb's, can really lie inside a wide gap, and make the real one narrower still."], "caution": "Some of these results are doubtful; see the notes after them.", "values": {"electron_mass_mₑ": 0.89, "electron_masses_by_direction_mₑ": {"along c": 0.76, "along b": 0.78, "along a": 1.3}, "electron_density_of_states_mass_mₑ": 2.5, "effective_density_of_conduction_states_at_300_K_per_cm3": 9.7e+19, "conduction_bottom_at": "near k = (0.13, 0, 0.38)", "distance_to_the_next_conduction_band_eV": 0.0, "hole_mass_mₑ": 0.77, "hole_masses_by_direction_mₑ": {"along a": 0.36, "along c": 0.93, "along b": 37}, "hole_density_of_states_mass_mₑ": 1.8, "effective_density_of_valence_states_at_300_K_per_cm3": 6e+19, "valence_top_at": "Γ", "distance_to_the_next_valence_band_eV": 0.06}, "structure": {"cell": {"a": 10.581, "b": 13.147, "c": 6.39}, "sites": [["Er", "4a", 0, 0.0975, 0], ["Er", "8b", 0.1849, 0.4006, 0.09], ["Ga", "4a", 0, 0.2987, 0.6259], ["S", "4a", 0, 0.2826, 0.2739], ["S", "4a", 0, 0.4596, 0.7726], ["S", "8b", 0.1659, 0.232, 0.8067], ["S", "8b", 0.1628, 0.0311, 0.2936]], "relaxed_in": "r²SCAN", "starting_structure": "a measured one from the Crystallography Open Database"}, "ground_state": {"method": "r²SCAN", "program": "our DFT code", "energy_above_hull_meV_per_atom": 0, "magnetic_order_without_4f_moments": "none"}, "notes_on_the_results": {"notes": ["HSE06 puts the conduction bottom at zone-boundary point k = (0, 1, 0), so the electrons' masses may differ from these."]}, "run_times": {"this_property": ["Our DFT code, r²SCAN single point with band energies, 6 runs (20 atoms, 24 k-points): from 13 s (bands at 27 k-points) to 59 s (bands at 320 k-points) on 16 vCPUs (AMD EPYC), summing to 4.3 min.", "Our DFT code, r²SCAN single point with band energies (20 atoms, 24 k-points, bands at 1 k-point): 20 s on 4 vCPUs (AMD EPYC).", "BoltzTraP2, band interpolation and Boltzmann transport (20 atoms, 7 bands, 670 irreducible k-points): 10 s on 4 vCPUs (AMD EPYC).", "Together these used 71 vCPU-minutes."]}}